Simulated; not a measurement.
{"formula": "LiBO2", "space_group": "I-42d", "property": "point defect", "of": {"defect": "Mg on Li's site"}, "method": {"name": "r²SCAN supercell at one k-point, searched from several starting structures in PBEsol, corrected for its size, and set against HSE06's band edges", "program": "VASP 6.6.1, with our DFT code for the band edges and the permittivity, and pydefect 0.10.1 for the correction"}, "notes": ["Charges from +1 to −1 were calculated, in a supercell of 128 atoms whose images lie 10.6 Å apart. There, at one mean-value k-point, away from Γ, VASP relaxed ten defect structures with PBEsol, and then, with r²SCAN, the best at each charge that the defect held. A relaxation stops, often at its first step in the second functional, once it is predicted to gain under 4 meV more in the first or 8 meV in the second, and that gain is counted. One that runs out of steps may have up to 50 meV left. The size correction (after Kumagai and Oba) uses a static permittivity of 6.5 to 9.9 by axis.", "The remaining notes are on the crystal's structure and ground state.", "The measured crystal that matches it was made under high pressure, and may be only metastable at normal pressure.", "The gap in r²SCAN is typically 20 to 30% too narrow, by our tests."], "caution": "Some of these results are doubtful; see the notes after them.", "structure": {"cell": {"a": 4.177, "c": 6.535}, "sites": [["Li", "4a", 0, 0, 0], ["B", "4b", 0, 0, 0.5], ["O", "8d", 0.3412, 0.25, 0.125]], "relaxed_in": "r²SCAN", "starting_structure": "a measured one from the Crystallography Open Database"}, "values": {"host_band_gap_eV": 9.21, "stable_charges": [1, 0], "further_charges_may_be_stable": true, "transition_levels": [{"charges": "+1/0", "above_valence_band_eV": null, "below_conduction_band_eV": null}], "formation_energy_with_fermi_level_at_valence_band_top_eV": {"+1": -3.42, "0": null, "-1": 14.95}, "formation_energy_with_fermi_level_in_mid_gap_eV": 1.19, "growth_for_these_energies": {"favours_the_defect": "most", "chemical_potentials_from_elements_at_0_K_eV": {"Mg": -1.53, "Li": -1.16}, "in_equilibrium_with": ["solid B₆O from the Materials Project", "solid Mg₃(BO₃)₂ from the Materials Project", "solid LiMgBO₃ from our own calculations"]}, "unpaired_electrons": {"+1": 0, "0": 1}}, "ground_state": {"method": "r²SCAN", "program": "our DFT code", "energy_above_hull_meV_per_atom": 0, "magnetic_order": "none"}, "notes_on_the_results": {"notes": ["Aligned by the mean electrostatic potential, HSE06's valence-band top lies 0.90 eV below r²SCAN's, and its conduction-band bottom 0.20 eV above r²SCAN's, whose gap is 8.11 eV with the supercell's settings. Unless it is said below, a deep level stays put while those edges move, so its depth changes by that edge's shift.", "It isn't known whether the defect can turn negative.", "At a charge of +1, it has 4 O at 1.96 Å, where Li had 4 O at 1.95 Å. At a charge of 0 the defect has the localised electron. 33% of its orbital is on one Mg, with 35% in all on four O nearby. The Mg's 4 bonds to O, of 1.96 Å, lengthen by between 0.13 and 0.16 Å.", "At a charge of −1 it or the atoms near it can rearrange, but the best such structure that was found misses being stable by 0.72 eV where it comes nearest: it has 4 O at 2.13 to 2.56 Å, where Li had 4 O at 1.95 Å.", "The following capture's numbers are only for information, and aren't settled, since the energy of one of its two charges isn't. At a charge of 0 the defect can capture a hole from the valence-band top, which frees 8.44 eV. The atoms then move, by 1.8 amu^½ Å in mass-weighted distance, and give 1.47 eV to phonons, so the emission peaks at 6.97 eV. Of that relaxation, 0.46 eV is the correction for the cell's size, mostly for the ions' polarisation beyond it. The motion and its forces are only those within the cell. By the forces that set off that motion, the phonons' mean energy is 86 meV, and so the Huang–Rhys factor is 17. That makes the band 0.84 eV wide at half its height in the cold, and 0.87 eV at 300 K. The two states' parabolas cross 8.3 eV up, which is the classical barrier to capture without light. Any error in HSE06's gap passes into these energies.", "At a charge of 0 the electron is loosely trapped. In our tests such ones came out up to 1.1 eV deeper than in HSE06, so that charge's energy and levels aren't settled.", "These numbers aren't settled, and are only for information. With the Fermi level at the valence-band top, the formation energy came out at 5.02 eV at a charge of 0. A localised carrier's energy is from an orbital of the distorted cell without it, and moves with its band edge from r²SCAN to HSE06. Counted from the valence-band top, the runs put the level (+1/0) at 8.44 eV.", "O₂ is taken as no richer than at 1000 K and 1 bar, and all else is at 0 K. With the Fermi level less than 3.42 eV above the valence-band top its energy is below zero, so it would form until it had pushed the Fermi level back.", "Only the nearest neighbours are listed, so longer bonds may be left out. HSE06 often makes so wide a gap too narrow, by a few tenths of an eV or, in the widest, by over 2 eV, so levels may lie further from one edge or both than is given, and one just inside the true gap may be missed. The edges' error also passes into the formation energies of charged states, and of those with a shallow or localised carrier."], "on_the_method": {"known_error": "Twenty donors' levels were 0.15 eV from measured ones on average, but the seven deeper than 0.1 eV were 0.4 off and the worst 1.4; formation energies were 0.5 eV off for Schottky and Frenkel pairs, nearly all in halides, and a like calculation of neutral oxygen vacancies was 0.8 eV off."}}, "run_times": {"this_property": ["Our DFT code, r²SCAN single point (8 atoms, 144 k-points): 5 s on 4 vCPUs (AMD EPYC).", "Our DFT code, HSE06 single point with band energies (8 atoms, 5×5×5 k-mesh, bands at 3 k-points): 12 s on 16 vCPUs (AMD EPYC).", "Our DFT code, r²SCAN single point with band energies (8 atoms, 7×7×7 k-mesh, bands at 4 k-points): 5 s on 4 vCPUs (AMD EPYC).", "Our DFT code, r²SCAN DFPT Γ-point phonons, permittivity and Born charges with their ground state (8 atoms, 144 k-points, further k-points of its own for the field's response): 16 s on 4 vCPUs (AMD EPYC).", "pydefect, finite-size charge corrections, 12 runs: 2 to 3 s each on 4 vCPUs (AMD EPYC), summing to 34 s.", "Its runs, timed or not, include those on the perfect crystal, and any on an element, but not those behind its hull of competing phases."]}}